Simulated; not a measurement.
{"formula": "PdAsS", "space_group": "P2_13", "property": "plasma frequency and Fermi velocity", "method": {"name": "r²SCAN", "program": "The DFT code and BoltzTraP2 26.3.1", "known_error": "In our tests on 28 metals, its plasma frequencies missed the measured ones by 13% in the median and were mostly too high, most of all in the magnets Fe and FeSn, at 1.7 and 2.6 times the measured."}, "notes": ["BoltzTraP2 interpolated the bands from 69 irreducible k-points. The sums over the Fermi surface are at 300 K, without spin–orbit coupling. The plasma frequency is Drude's, unscreened. All electrons are taken to have one mean free path λ, which isn't calculated. Correlations that make electrons heavier are left out."], "values": {"plasma_frequency_eV": 2.89, "rms_fermi_velocity_1e5_m_per_s": 3.24, "resistivity_times_mean_free_path_1e-16_ohm_m2": 21.7}, "structure": {"cell": {"a": 5.992}, "sites": [["Pd", "4a", 0.2491, 0.2491, 0.2491], ["As", "4a", 0.6381, 0.6381, 0.6381], ["S", "4a", 0.8563, 0.8563, 0.8563]], "relaxed_in": "r²SCAN", "starting_structure": "a measured one from the Crystallography Open Database"}, "ground_state": {"method": "r²SCAN", "program": "dft", "energy_above_hull_meV_per_atom": 0, "magnetic_order": "none"}, "run_times": {"this_property": ["r²SCAN single point with band energies (12 atoms, 250 k-points, bands at 35 k-points): 42 s on 4 vCPUs (Intel Xeon).", "r²SCAN single point with band energies, 2 runs (12 atoms, 250 k-points): 11 s (bands at 69 k-points) and 40 s (bands at 320 k-points) on 16 vCPUs (AMD EPYC).", "BoltzTraP2, band interpolation and Boltzmann transport, 2 runs (12 atoms, 4 bands): 2 s (35 irreducible k-points) and 3 s (69 irreducible k-points) on 4 vCPUs (Intel Xeon).", "Together these used 17 vCPU-minutes."]}}